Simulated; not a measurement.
{"formula": "BiSnTaO6", "space_group": "P-31c", "property": "band gap under pressure", "method": {"name": "r²SCAN, from cells of slightly less and more volume with the shape and atoms relaxed, at 0 K", "program": "dft", "known_error": "In our tests of r²SCAN on nine mostly stiff crystals without moments, the gap's dE/d ln V was on average 1.0 eV from the measured one and its dE/dP 7 meV per GPa, though a soft crystal's error per GPa can be many times that."}, "notes": ["The slopes leave out spin–orbit coupling, which can change them.", "The remaining notes are on the crystal's structure and ground state.", "With spin–orbit coupling a gap in r²SCAN is usually too narrow, so it needn't be nearer the real one than the gap without."], "values": {"gap_slope_with_pressure_meV_per_GPa": -23.9, "gap_slope_with_log_volume_eV": 3.29, "least_direct_gap_slope_with_log_volume_eV": 3.29, "hydrostatic_bulk_modulus_GPa": 138}, "structure": {"cell": {"a": 5.369, "c": 9.865}, "sites": [["Bi", "2b", 0, 0, 0], ["Sn", "2c", "1/3", "2/3", 0.25], ["Ta", "2d", "2/3", "1/3", 0.25], ["O", "12i", 0.0097, 0.3707, 0.6392]], "relaxed_in": "r²SCAN", "starting_structure": "a calculated one from the Alexandria database"}, "ground_state": {"method": "r²SCAN", "program": "dft", "energy_above_hull_meV_per_atom": 87, "band_gap_eV": 2.51, "band_gap_with_spin_orbit_eV": 2.32, "magnetic_order": "none"}, "notes_on_the_results": {"notes": ["With 2% less and more volume (steps of 0.02 in ln V), and the shape and atoms relaxed, the pressure changes by +2.86 and −2.64 GPa, which is a bulk modulus of 138 GPa. Each 1% of volume changes a by 0.17% and c by 0.65%.", "The r²SCAN gap changes by −69 meV when squeezed and by +63 meV when stretched, so dE/d ln V is 3.29 eV and dE/dP is −23.9 meV per GPa.", "The gap stays direct, so the least direct gap has nearly the same slope.", "The remaining notes are on the crystal's structure and ground state.", "Without spin–orbit coupling, a wide gap in r²SCAN of an oxide of Bi is typically within about 10% of the measured edge of absorption."]}, "run_times": {"this_property": ["r²SCAN relaxation in a fixed cell, 5 runs (18 atoms, 196 k-points): from 5 s (1 step) to 21 s (4 steps) on 16 vCPUs, summing to 65 s.", "r²SCAN single point with band energies, 3 runs (18 atoms, 48 k-points, bands at 30 k-points): 15 to 16 s each on 4 vCPUs (Intel Xeon), summing to 47 s.", "Together these used 20 vCPU-minutes."]}}